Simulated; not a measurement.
{"formula": "Cs2Cu2P6O18·8H2O", "space_group": "P-1", "property": "orbital make-up of the electronic states", "method": {"name": "r²SCAN+U (U = 3 eV on Cu), with Löwdin's projections of the states", "program": "our DFT code", "known_error": "In our tests on eleven compounds of Cr to Ni, VASP's U, which acts on other orbitals than our DFT code's, gave the d states 1 to 9 points more of the valence edge, in one made the lowest empty state another band's, and moved the d states' centre up by up to 0.4 eV and the anion's p down by up to 0.6 in the five where those were compared, while another choice of orbitals often changes a share by 10 to 60% of itself."}, "notes": ["Our DFT code projects the states on free atoms' orbitals, made orthogonal by Löwdin's method, and our own script averages over energy, so counts and shares are approximate.", "A shell's centre is the mean energy of the middle 80% of its filled states, over all its element's atoms, and its marks are the means around their 10% and 90% points. Its count includes its share of the bonds, so a formally empty shell has one too.", "Energies are from the valence-band top, and states are counted down to −12 eV, or −17 for Cs 5p. A shell may have gaps between its marks, so its centre is a mean and needn't be a level. Weight in a distant band can pull a mark far out, and the centre too.", "The U lowers the filled states of the shell that it acts on and raises the empty ones, so these figures depend on its size.", "The shares of the highest filled and the lowest empty state are means over any states that are degenerate with them. Those within 0.3 eV can differ, since a flatter band nearby can outweigh that state.", "The rest of the states lies in shells that aren't named, such as most elements' outer s, or in no orbital, as between the atoms. Most metals' empty p shells aren't projected on, so their neighbours' counts and shares take in part of that weight.", "The empty d shell of Cs isn't projected on, so the other atoms' shares take in part of that weight.", "These states are calculated without spin–orbit coupling, which would split Cs 5p.", "The remaining notes are on the crystal's structure and ground state.", "In our tests on ten oxides and oxychlorides of divalent Cu, the gap in r²SCAN with a U missed measured ones by 0.4 eV on average, and was from 1.0 too narrow to 0.4 too wide.", "r²SCAN+U can choose the wrong magnetic order, or give one to a crystal that really has none."], "caution": "Some of these results are doubtful; see the notes after them.", "values": {"filled_shells": {"Cs 5p": {"electrons_per_atom": 6.0, "centre_eV": -5.74, "lower_mark_eV": -6.1, "upper_mark_eV": -4.7}, "Cu 3d": {"electrons_per_atom": 9.2, "centre_eV": -2.85, "lower_mark_eV": -5.2, "upper_mark_eV": -0.9}, "H 1s": {"electrons_per_atom": 0.4, "centre_eV": -6.86, "lower_mark_eV": -7.9, "upper_mark_eV": -4.1}, "P 3p": {"electrons_per_atom": 1.2, "centre_eV": -5.76, "lower_mark_eV": -10.1, "upper_mark_eV": -2.0}, "O 2p": {"electrons_per_atom": 5.0, "centre_eV": -3.28, "lower_mark_eV": -7.4, "upper_mark_eV": -0.8}}, "shares_within_0.3_eV_of_the_valence_band_top_percent": {"O 2p": 67, "Cu 3d": 29, "the rest": 3}, "shares_within_0.3_eV_of_the_conduction_band_bottom_percent": {"Cu 3d": 73, "O 2p": 21, "the rest": 5}, "shares_of_the_highest_filled_state_percent": {"O 2p": 64, "Cu 3d": 33, "P 3p": 1, "the rest": 3}, "shares_of_the_lowest_empty_state_percent": {"Cu 3d": 74, "O 2p": 18, "P 3p": 1, "the rest": 6}, "other_spins_edge_below_the_valence_band_top_eV": 0.18, "other_spins_edge_above_the_conduction_band_bottom_eV": 2.73, "top_and_bottom_have_opposite_spins": false}, "structure": {"cell": {"a": 7.564, "b": 8.601, "c": 9.793, "alpha": 101.96, "beta": 91.25, "gamma": 106.33}, "sites": [["Cs", "2i", 0.2236, 0.4122, 0.828], ["Cu", "1a", 0, 0, 0], ["Cu", "1h", 0.5, 0.5, 0.5], ["H", "2i", 0.0352, 0.9038, 0.7445], ["H", "2i", 0.114, 1.0016, 0.2412], ["H", "2i", 0.1643, 0.7761, 0.0369], ["H", "2i", 0.1777, 0.3094, 0.4593], ["H", "2i", 0.2559, 0.8795, 0.9245], ["H", "2i", 0.3092, 0.1961, 0.4373], ["H", "2i", 0.3166, 0.3058, 0.1419], ["H", "2i", 0.3917, 0.16, 0.0741], ["P", "2i", 0.2214, 0.7268, 0.5541], ["P", "2i", 0.3021, 0.6498, 0.2589], ["P", "2i", 0.4906, 1.0008, 0.2824], ["O", "2i", 0.01, 0.0039, 0.7994], ["O", "2i", 0.0441, 0.7218, 0.6178], ["O", "2i", 0.139, 0.836, 0.9666], ["O", "2i", 0.1814, 0.6934, 0.388], ["O", "2i", 0.1879, 0.6372, 0.1293], ["O", "2i", 0.2949, 0.2994, 0.497], ["O", "2i", 0.3053, 0.2203, 0.0567], ["O", "2i", 0.3117, 0.0303, 0.3232], ["O", "2i", 0.3302, 0.6185, 0.5923], ["O", "2i", 0.3542, 0.9144, 0.5884], ["O", "2i", 0.3747, 0.5102, 0.2748], ["O", "2i", 0.4401, 0.9546, 0.8491], ["O", "2i", 0.48, 0.8115, 0.2825]], "relaxed_in": "r²SCAN+U (U = 3 eV on Cu)", "starting_structure": "a measured one from the Crystallography Open Database"}, "ground_state": {"method": "r²SCAN+U", "program": "our DFT code", "energy_above_hull_meV_per_atom": 27, "magnetic_order": "ferromagnetic", "kind_of_order_is_decided_in_this_method": false}, "notes_on_the_results": {"notes": ["What a shell has below the lowest energy that is counted, as in the 2s bands of N, O and F, is left out, so its count can be short. That limit may run through a band here, so the marks and centres of P 3p may depend on it.", "The highest energy at which Cs 5p holds most of the states is −5.66 eV, with no empty range between that and the next filled states.", "The remaining notes are on the crystal's structure and ground state.", "The magnetic order is undecided, since the lowest states are too close to rank with confidence.", "The gap depends on the order: in r²SCAN+U and on the same k-points, another state, with opposed spins and no net moment, has a gap that is 0.06 eV wider.", "The electrons with a U may settle in several states, and this is the lowest that a search found in this cell."]}, "run_times": {"this_property": ["Our DFT code, r²SCAN+U single point with density of states (52 atoms, 36 k-points, 336-point k-mesh for the density of states, spin-polarised): 7.2 min on 16 vCPUs (AMD EPYC)."]}}